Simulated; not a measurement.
{"formula": "Ni3TiTe4", "space_group": "P-43m", "property": "band gap", "method": {"name": "HSE06, without phonons or spin–orbit coupling", "program": "dft", "known_error": "In our tests HSE06 closed several narrow gaps, of up to 0.3 eV, and an optical one of 0.75 eV. A zero can also be false where the real crystal has a lower symmetry."}, "notes": ["The calculation keeps the crystal's symmetry, so it could miss a gap that needs orbitals or charges to order, or atoms to pair."], "structure": {"cell": {"a": 5.719}, "sites": [["Ni", "3c", 0, 0.5, 0.5], ["Ti", "1b", 0.5, 0.5, 0.5], ["Te", "4e", 0.2355, 0.2355, 0.2355]], "relaxed_in": "r²SCAN", "starting_structure": "a calculated one from the Alexandria database"}, "values": {"band_gap_eV": 0.0, "band_gap_with_spin_orbit_eV": null}, "ground_state": {"method": "r²SCAN", "program": "dft", "energy_above_hull_meV_per_atom": 93, "band_gap_eV": 0.0, "band_gap_with_spin_orbit_eV": 0.0, "magnetic_order": "none"}, "notes_on_the_results": {"notes": ["HSE06 with spin–orbit coupling wasn't run, since so plain a metal would have no gap with it either."]}, "run_times": {"this_property": ["HSE06 single point with band energies (8 atoms, 5×5×5 k-mesh, bands at 6 k-points): 34 s on 16 vCPUs (AMD EPYC).", "HSE06 single point (8 atoms, 5×5×5 k-mesh): 21 s on 16 vCPUs (AMD EPYC).", "Together these used 15 vCPU-minutes."]}}